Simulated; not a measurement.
{"formula": "Ca2CoNbO6", "space_group": "P2_1/m", "property": "magnetic ordering temperature, exchange couplings and magnons", "method": {"name": "r²SCAN linear response, with a classical Monte Carlo", "program": "The DFT code and UppASD 6.0.2", "known_error": "On insulators it came within a fifth of the measured ordering temperature for 10 of 16 in our first test, but within a quarter for only 3 of 11 in a second, where it gave 0.5 to 5 times the measured one."}, "notes": ["These values belong to the calculated collinear order, which may well not be the real one, and another order would have others.", "The spins are turned slightly, with all the electrons free to relax, and the energy is mapped on E = −Σ J e·e over pairs of unit vectors, so a positive J favours parallel spins.", "The magnons are from linear spin-wave theory without anisotropy.", "The response is on a k-mesh of 72 points, with 412 empty bands and a smearing of 0.05 eV.", "The response leaves out the U with which the crystal was relaxed.", "The Curie–Weiss temperature is much rougher than an ordering temperature, and can have the wrong sign where couplings compete.", "A coupling's neighbours are the number of such pairs that an atom of its first site has, on average.", "With the same couplings, quantum spins S would have mean-field and Curie–Weiss temperatures (S + 1)/S times as large as these classical ones.", "The remaining notes are on the crystal's structure and ground state.", "In our tests on oxides, the gap in r²SCAN with a U missed measured ones by 0.5 eV on average, and was about as often too wide as too narrow.", "r²SCAN+U can choose the wrong magnetic order, or give one to a crystal that really has none."], "values": {"neel_temperature_K": 207, "mean_field_temperature_K": 475, "curie_weiss_temperature_K": -404, "model_keeps_the_order": true, "magnon_bandwidth_meV": 70, "fastest_magnon_speed_km_per_s": 39, "slowest_magnon_speed_km_per_s": 16, "mean_spins_with_what_they_induce_μB": {"Co": 3.75}, "chief_couplings": [{"pair": "Co–Co", "distance_Å": 3.81, "neighbours": 2, "spins": "opposed", "J_meV": -50.6}, {"pair": "Co–Co", "distance_Å": 5.43, "neighbours": 2, "spins": "opposed", "J_meV": -0.38}, {"pair": "Co–Co", "distance_Å": 7.62, "neighbours": 2, "spins": "parallel", "J_meV": 4.3}, {"pair": "Co–Co", "distance_Å": 7.79, "neighbours": 2, "spins": "opposed", "J_meV": -2.7}, {"pair": "Co–Co", "distance_Å": 7.82, "neighbours": 2, "spins": "opposed", "J_meV": -2.9}]}, "structure": {"cell": {"a": 5.434, "b": 7.622, "c": 5.605, "beta": 90.24}, "sites": [["Ca", "2e", 0.014, 0.25, 0.4367], ["Ca", "2e", 0.4875, 0.25, 0.9561], ["Co", "2a", 0, 0, 0], ["Nb", "2d", 0.5, 0, 0.5], ["O", "2e", 0.5975, 0.25, 0.531], ["O", "2e", 0.9186, 0.25, 0.0206], ["O", "4f", 0.2102, 0.0456, 0.6995], ["O", "4f", 0.3023, 0.0493, 0.2119]], "relaxed_in": "r²SCAN+U (U = 2.3 eV on Co)", "starting_structure": "a calculated one from the Open Quantum Materials Database"}, "ground_state": {"method": "r²SCAN+U", "program": "dft", "energy_above_hull_meV_per_atom": 39, "magnetic_order": "antiferromagnetic", "kind_of_order_is_decided_in_this_method": false}, "notes_on_the_results": {"notes": ["In this calculation it is an insulator.", "All of one atom's couplings add up to: Co +123 meV. In such a sum each counts as positive where it favours this order. The model fades them out between 7 and 14 Å, and each sum is of the faded ones, though the chief couplings are given whole. In the model, parallel spins lie 114 meV per spin above this order, with the structure held.", "In the model this order is stable against every small turn, so no spiral, canting or other order lies lower."]}, "run_times": {"this_property": ["r²SCAN single point (40 atoms, 36 k-points, spin-polarised, light settings): 39 s on 16 vCPUs (Intel Xeon).", "r²SCAN single point with exchange couplings (40 atoms, 72 k-points, spin-polarised): 29 min on 16 vCPUs (Intel Xeon).", "UppASD, classical Heisenberg Monte Carlo temperature scan with the model's ground state and spin waves (4 spins and 212 couplings per cell, supercells of some thousands of spins): 23 s on 16 vCPUs (AMD EPYC).", "Together these used 8.0 vCPU-hours."]}}